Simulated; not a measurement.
{"formula": "Ce2Rh6P", "space_group": "Fm-3m", "property": "electric field gradients and quadrupole couplings", "method": {"name": "r²SCAN", "program": "dft", "known_error": "In our tests on 74 crystals, 83 quadrupole couplings of various elements lay typically 10% from the measured ones, and within 25% four times in five, though small ones can be far off."}, "notes": ["The gradients are for atoms at rest. Vzz is the tensor's principal value of largest size.", "Spin–orbit coupling is left out, which can move the gradients at and beside Ce. In our tests it moved some heavy elements' by next to nothing, and Bi's in Bi₂Se₃ by over half.", "The remaining notes are on the crystal's structure and ground state.", "r²SCAN leaves the 4f electron of trivalent Ce at the Fermi level, which can make an insulator a metal. A partly filled 4f shell has several states in r²SCAN, and a calculation can end in one that is up to 0.1 eV per atom above the lowest."], "structure": {"cell": {"a": 8.408}, "sites": [["Ce", "8c", 0.25, 0.25, 0.25], ["Rh", "24e", 0.2655, 0, 0], ["P", "4a", 0, 0, 0]], "relaxed_in": "r²SCAN", "starting_structure": "a calculated one from the Alexandria database"}, "values": {"sites": {"Ce": {"Vzz_1e21_V_per_m2": 0.0}, "Rh": {"Vzz_1e21_V_per_m2": -5.45, "asymmetry": 0.0, "Vzz_axis": "along ⟨100⟩ (towards a neighbouring P)"}, "P": {"Vzz_1e21_V_per_m2": 0.0}}}, "ground_state": {"method": "r²SCAN", "program": "dft", "energy_above_hull_meV_per_atom": 0, "magnetic_order": "none"}, "notes_on_the_results": {"notes": ["Among the atoms of Rh, Vzz lies along 3 different directions.", "By Löwdin's projections, Rh's d orbitals hold 8.35 electrons, and dxy + dx²−y² − (dxz + dyz)/2 − dz² is +0.16, with z along the axis of Vzz. These counts move charge from anions to cations, so they compare only between sites with like neighbours, and to about 0.03 electron. A positive imbalance makes Vzz more positive, but uneven p orbitals, which aren't counted, often outweigh it."]}, "run_times": {"this_property": ["r²SCAN single point with electric field gradients, 2 runs (9 atoms): 88 s (11×11×11 k-mesh) and 2.2 min (14×14×14 k-mesh) on 4 vCPUs (Intel Xeon).", "r²SCAN single point (9 atoms, 9×9×9 k-mesh): 64 s on 4 vCPUs (Intel Xeon).", "Together these used 19 vCPU-minutes."]}}